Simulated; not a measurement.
{"fragment": "CCC(C)O", "formula": "C4O", "face": "Ru(10-11)", "about": "Part of a network of reactions for the thermal atomic layer deposition of Ru on itself. The slab was cut from the crystal at rev-vdW-DF2's lattice (a = 2.711, c = 4.276 Å), and is 6.5 Å thick, with its lowest 50% of atoms held. In rev-vdW-DF2 its surface energy is 10% above that of the lowest face that was tried, (0001). In rev-vdW-DF2's tests of this slab with Cl, CO and an adatom, a finer k-mesh than the energies' moved an energy of adsorption by up to 0.02 eV (1.0%), a wider cell (where the site was the same) by 0.008 eV (0.4%), and more held layers by 0.09 eV (4.8%), where the percentages are of those energies' mean size.", "method": "Plane-wave PAW DFT. rev-vdW-DF2 made the structures and vibrations, from starts that learned potentials proposed, and r²SCAN+rVV10, optB88-vdW and RPBE are single points on those structures. optB88-vdW is close kin to rev-vdW-DF2, so their agreement shows little, and RPBE has no dispersion, so it binds large fragments too weakly. A star marks what is adsorbed. Each fragment is alone in its cell on a clean face, where a film that grows is crowded and rough. Energies are electronic, with no zero-point energy unless they say so. The slab is Ru56, with its lowest 28 atoms held, in a cell of 0.93 nm² by 22.5 Å, with a dipole correction. Its k-mesh is 2×2 shifted for structures and 3×3 for energies, which are extrapolated from a Gaussian smearing of 0.2 eV. Each energy had a search for lower electronic states. rev-vdW-DF2's also tested for a magnet, and the other methods have spin only where it found one. Free molecules and solids were relaxed in rev-vdW-DF2 too, in cells and meshes of their own, and each method has one cutoff for them and the slab. Atoms count as bonded within 1.22 times the sum of their covalent radii plus 0.1 Å, and hollows of different stacking aren't told apart. Wavenumbers are with the slab held still, so by the reduced mass the stretch of a bond to one of its atoms is too low, by up to about half where that atom is much the lighter.", "search": "The learned potential PET-MAD relaxed 112 starts, which were made by docking it at random sites. It then tried 96 changes to the lowest. Another learned potential relaxed 144 more starts. DFT relaxed 5 of the proposed structures.", "known_errors": ["Against 9 binding energies of H, O and small molecules on Ru, Rh and Ir, derived from measurements, the mean absolute error was 0.33 eV (29% of the mean size) in rev-vdW-DF2, 0.49 (43%) in r²SCAN+rVV10, 0.33 (29%) in optB88-vdW and 0.29 (25%) in RPBE. In rev-vdW-DF2, all of them were too strong. RPBE's error is mostly that of NH₃ and two alkanes, which it binds too weakly or not at all. In rev-vdW-DF2, 7 differences between them of over 0.2 eV (0.61 on average) were 25% off, and 100% had the right sign. So rev-vdW-DF2 missed our pass mark (0.2 eV and 25%, with differences under 50% off and 85% right in sign). Trends between faces are barely tested. No measured case had a halogen, a precursor or a large ligand, or was on Mo or a compound.", "No measured case had B, Si, P, a bare cluster or a C–C scission, and the error in an energy of formation grows with each atom.", "A random 75 early fragments were searched again, about three times as hard and from another seed. In rev-vdW-DF2 that found a state over 0.1 eV lower (3% of a mean formation energy) in 6 of them, by at most 0.8 eV. The larger ones among them had had about 50 to 65 starts on PET-MAD, where later ones have 112."], "first_starts_that_became_something_else_on_PET-MAD": {"CCCCO*": 5, "CCC* + CO*": 2, "CCCC* + O*": 2, "cyclo[C(CC)CO]*": 1}, "formation_energy_eV": {"reaction": "4 CH4(g) + H2O(g) → CCC(C)O* + 9 H2(g)", "rev-vdW-DF2": 5.13, "r²SCAN+rVV10": 5.72, "optB88-vdW": 5.27, "RPBE": 6.5, "range": "1.37 eV, 24% of their mean size (0.59 eV without RPBE)", "signs": "agree"}, "in_rev-vdW-DF2": {"bonded": "C to 4 Ru (×2); C to 2 Ru", "bonds_to_the_slab_Å": {"C1–Ru(s)": [2.03, 2.06, 2.39, 2.44], "C2–Ru(s)": [2.15, 2.17], "C4–Ru(s)": [2.03, 2.07, 2.24, 2.33]}, "own_bonds_Å": {"C1–C2": 1.35, "C2–C3": 1.48, "C3–C4": 1.5, "C3–O5": 1.21}, "bader_charge_e": -1.25, "bader_charges_e": {"C1": -0.35, "C2": -0.38, "C3": 1.11, "C4": -0.56, "O5": -1.08}, "work_function_eV": {"clean": 5.2, "with_it": 5.96}, "d_band_centre_of_the_bonded_atoms_when_clean_eV": -1.38, "largest_move_of_a_slab_atom_Å": 0.12, "wavenumbers_cm-1": "48 154 222 243 323 340 345 360 540 560 634 800 942 1471 1691", "poses_and_their_eV_above_it_on_the_structures_mesh": [["C to 4 Ru; C to 2 Ru; C to 1 Ru; C to 3 Ru; O to 1 Ru", 0.0], ["C to 4 Ru (×2); C to 2 Ru", 0.0], ["C to 3 Ru; C to 2 Ru; C to 4 Ru", 0.02], ["C to 4 Ru; C to 2 Ru; C to 3 Ru", 0.04]], "structure_Å": "C1 0.00 0.00 1.03; C2 0.14 -1.22 1.59; C3 0.11 -2.55 2.24; C4 -0.02 -3.31 0.95; O5 0.17 -2.89 3.40; Ru(s) 1.25 -1.71 -0.18; Ru(s) 1.26 1.04 -0.22; Ru(s) -1.41 1.09 0.06; Ru(s) -1.37 -1.72 0.11; Ru(s) 1.26 -4.43 -0.23; Ru(s) -1.40 -4.51 0.05"}, "run_times": ["a search for a fragment's poses with the learned potential PET-MAD (61 atoms): 457 s on 16 vCPUs (Intel Xeon).", "relaxations with a learned potential, and not DFT (61 atoms): 19 s on one shared H100.", "rev-vdW-DF2 relaxation of a slab, 6 runs (56 to 61 atoms): 27 to 94 s each on 16 vCPUs (AMD EPYC, Intel Xeon).", "rev-vdW-DF2 single point on a slab, with a search for lower electronic states, 4 runs (56 to 61 atoms): 19 to 334 s each on 16 vCPUs (AMD EPYC).", "r²SCAN+rVV10 single point on a slab, with a search for lower electronic states, 2 runs (56 to 61 atoms): 134 to 198 s each on 16 vCPUs (AMD EPYC).", "optB88-vdW single point on a slab, with a search for lower electronic states, 2 runs (56 to 61 atoms): 45 to 137 s each on 16 vCPUs (AMD EPYC, Intel Xeon).", "RPBE single point on a slab, with a search for lower electronic states, 2 runs (56 to 61 atoms): 38 to 65 s each on 16 vCPUs (AMD EPYC, Intel Xeon).", "rev-vdW-DF2 force constants of an adsorbate by finite differences in the DFT code (61 atoms): 622 s on 16 vCPUs (AMD EPYC)."]}